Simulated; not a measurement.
{"material": "CrSi on GaN(10-10)", "family": "contacts to nitride semiconductors", "design": {"semiconductor": "GaN", "face": "(10-10)", "contact": "CrSi"}, "method": "Our DFT code. The contact is strained by up to 7% to fit the semiconductor's face, in up to eight orientations. For each, the learned potential PET-MAD searches where the two crystals end and how their outer atoms lie. Cells are ranked by its interface energy plus its energy for straining 1 nm of the contact. The lowest four, of those within 0.4 J/m² of the lowest, are relaxed in r²SCAN with PAW at 480 eV. Each alternates semiconductor and contact, with no vacuum and two interfaces, which are searched separately. Unless the face is polar, its barrier is the mean of the two. The electrostatic potential in the semiconductor's middle places the bulk's HSE06 band edges against r²SCAN's Fermi level, and the result is the mean over the cells. A cell's k-mesh is shifted to leave out the zone's centre and its other high-symmetry points, so that r²SCAN's narrow gap holds the Fermi level back less. VASP supplied the edges' small steps from the k-mesh to the true extrema, and the valence edge's rise by spin–orbit coupling.", "check_against_measurements": {"summary": "This method failed its comparison with measurements on such contacts. Against published electron barriers of 13 contacts on GaN and AlN, it was 1.16 eV off (root mean square), though studies of n-type and p-type layers differ by more than that among themselves. Within one study, the difference between two contacts was 1.00 eV off, which is worse than the 0.42 eV of predicting none. AlGaN₂, BN, most compounds and interface energies are unchecked. That comparison came before the search was made to favour stoichiometric faces, and a rerun of most of its cases was still worse than predicting none. The calculated gaps of GaN and AlN are 3.15 and 5.61 eV, against a measured 3.43 (Liu et al., MRS Proceedings) and 6.02 (Physical Review B 82, 075208, 2010). So these values are this method's, and aren't known to be a real contact's.", "properties": {}}, "no_result": "1 of its 1 cells gave no result, as their electrons didn't reach self-consistency, their distances or energies were impossible, or their runs were lost.", "run_times": ["structure search with the learned potential PET-MAD (211 atoms): 878 s on 16 vCPUs (Intel Xeon)."]}